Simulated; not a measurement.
{"formula": "SrMn2(PO4)2", "space_group": "P-1", "property": "effective masses", "method": {"name": "r²SCAN+U without spin–orbit coupling or phonons, as the bare bands' conductivity masses, averaged over each edge's carriers at 300 K", "program": "The DFT code and BoltzTraP2 26.3.1"}, "notes": ["A carrier's mass is the harmonic mean over directions.", "The distance to the next band is the least at one k-point, among the states within 0.1 eV of the edge.", "A density-of-states mass is that of one band with both spins which would hold as many carriers.", "The moments are held in their order, which a real crystal may have lost at 300 K. Another order, even of nearly the same energy, can halve or double a heavy mass.", "Values are capped at 50 mₑ. A heavier mass is only rough, and the interpolation's noise can make it far too light.", "These masses can depend strongly on the U, and with the same U two codes differed by a quarter in one of our tests. Real carriers in such a crystal may hop as small polarons, which are left out.", "Coordinates of k are in the reciprocal axes of the conventional cell.", "The remaining notes are on the crystal's structure and ground state.", "In our tests on oxides of divalent Mn or Ni, the gap in r²SCAN with a U was mostly too narrow, by up to 1.8 eV.", "r²SCAN+U can choose the wrong magnetic order, or give one to a crystal that really has none."], "caution": "Some of these results are doubtful; see the notes after them.", "structure": {"cell": {"a": 8.863, "b": 9.179, "c": 9.051, "alpha": 69.04, "beta": 89.92, "gamma": 89.34}, "sites": [["Sr", "2i", 0.2405, 0.198, 0.3172], ["Sr", "2i", 0.2637, 0.6141, 0.8951], ["Mn", "2i", 0.1042, 0.7423, 0.483], ["Mn", "2i", 0.216, 0.9006, 0.1138], ["Mn", "2i", 0.2635, 0.383, 0.6225], ["Mn", "2i", 0.424, 0.0083, 0.7459], ["P", "2i", 0.074, 0.5315, 0.2721], ["P", "2i", 0.0802, 0.9529, 0.7318], ["P", "2i", 0.4269, 0.2186, 0.9656], ["P", "2i", 0.4383, 0.7466, 0.5502], ["O", "2i", 0.0655, 0.8087, 0.6823], ["O", "2i", 0.0763, 0.9632, 0.2981], ["O", "2i", 0.0931, 0.3985, 0.4397], ["O", "2i", 0.0949, 0.4389, 0.7641], ["O", "2i", 0.1165, 0.8931, 0.9084], ["O", "2i", 0.1533, 0.4749, 0.1529], ["O", "2i", 0.1502, 0.6795, 0.2805], ["O", "2i", 0.2018, 0.0629, 0.6314], ["O", "2i", 0.3116, 0.6234, 0.5903], ["O", "2i", 0.3278, 0.1064, 0.0988], ["O", "2i", 0.3809, 0.2073, 0.8057], ["O", "2i", 0.3907, 0.8852, 0.402], ["O", "2i", 0.4151, 0.383, 0.9633], ["O", "2i", 0.4077, 0.8426, 0.9938], ["O", "2i", 0.4089, 0.3229, 0.469], ["O", "2i", 0.4532, 0.7999, 0.6936]], "relaxed_in": "r²SCAN+U (U = 1.7 eV on Mn)", "starting_structure": "a calculated one from the Materials Project"}, "values": {"electron_mass_mₑ": 0.56, "electron_masses_by_direction_mₑ": {"at 17° from [101]": 0.54, "at 19° from [01−1]": 0.56, "at 24° from [1−10]": 0.57}, "electron_density_of_states_mass_mₑ": 0.38, "effective_density_of_conduction_states_at_300_K_per_cm3": 5.9e+18, "conduction_bottom_at": "Γ", "distance_to_the_next_conduction_band_of_its_spin_eV": 0.83, "distance_to_the_conduction_bottom_of_the_other_spin_eV": 0.05, "hole_mass_mₑ": 44, "hole_masses_by_direction_mₑ": {"at 5° from [101]": 26, "at 5° from [1−1−1]": "over 50", "at 23° from [01−1]": "over 50"}, "hole_density_of_states_mass_mₑ": 9.1, "effective_density_of_valence_states_at_300_K_per_cm3": 6.9e+20, "valence_top_at": "zone-boundary point k = (0.5, 0.5, 0)", "distance_to_the_next_valence_band_of_its_spin_eV": 0.0, "distance_to_the_valence_top_of_the_other_spin_eV": 0.07}, "ground_state": {"method": "r²SCAN+U", "program": "dft", "energy_above_hull_meV_per_atom": 0, "magnetic_order": "ferrimagnetic"}, "notes_on_the_results": {"notes": ["Holes, whose edge lies at the zone-boundary point k = (0.5, 0.5, 0): 26.2 mₑ at 5° from [101], 56 at 5° from [1−1−1] and 88 at 23° from [01−1], with a harmonic mean of 44.5. Their density-of-states mass, that of one band with both spins which would hold as many carriers as all their valleys do, is 9.09 mₑ. At the edge's own wavevector, the next band of its spin lies 0.06 eV lower. Among the states within 0.1 eV of the edge, that vertical distance falls to zero. The other spin's edge lies about 0.07 eV lower.", "The remaining notes are on the crystal's structure and ground state.", "Its opposed Mn moments are equal, as in an antiferromagnet, and it counts as ferrimagnetic only because no symmetry relates their sites."], "on_the_method": {"known_error": "We have no test on magnets or on bands as narrow as its holes', whose masses depend strongly on the functional and the U, and whose real carriers often hop as small polarons."}}, "run_times": {"this_property": ["r²SCAN+U single point with band energies, 7 runs (52 atoms, 64 k-points, spin-polarised): from 2.1 min (bands at 42 k-points) to 12 min (bands at 211 k-points) on 16 vCPUs (AMD EPYC), summing to 39 min.", "BoltzTraP2, band interpolation and Boltzmann transport (52 atoms, 10 bands, 384 irreducible k-points): 5 s on 4 vCPUs (Intel Xeon).", "Together these used 10 vCPU-hours."]}}